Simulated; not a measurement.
{"step": "MoO2(C2H5)F* → MoO2F* + C2H5*", "face": "Mo(110)", "about": "Part of a network of reactions for the thermal atomic layer deposition of Mo on itself. The slab was cut from the crystal at rev-vdW-DF2's lattice (a = 3.149 Å), and is 6.7 Å thick, with its lowest 50% of atoms held. In rev-vdW-DF2's tests of this slab with Cl, CO and an adatom, a finer k-mesh than the energies' moved an energy of adsorption by up to 0.03 eV (1.5%), a wider cell (where the site was the same) by 0.02 eV (0.8%), and more held layers by 0.02 eV (0.9%), where the percentages are of those energies' mean size. ", "method": "Plane-wave PAW DFT in our DFT code. rev-vdW-DF2 made the structures and vibrations, from starts that learned potentials proposed, and r²SCAN+rVV10, optB88-vdW and RPBE are single points on those structures. optB88-vdW is close kin to rev-vdW-DF2, so their agreement shows little, and RPBE has no dispersion, so it binds large fragments too weakly. A star marks what is adsorbed. Each fragment is alone in its cell on a clean face, where a film that grows is crowded and rough. Energies are electronic, with no zero-point energy unless they say so. The slab is Mo64, with its lowest 32 atoms held, in a cell of 1.12 nm² by 25 Å, with a dipole correction. Its k-mesh is 2×2 shifted for structures and 3×3 for energies, which are extrapolated from a Gaussian smearing of 0.2 eV. Each energy had a search for lower electronic states. rev-vdW-DF2's also tested for a magnet, and the other methods have spin only where it found one. Wavenumbers are with the slab held still, so by the reduced mass the stretch of a bond to one of its atoms is too low, by up to about half where that atom is much the lighter. Reactants and products are each at their lowest found, and apart, from runs that aren't among those timed here. Atoms count as bonded within 1.22 times the sum of their covalent radii plus 0.1 Å, and hollows of different stacking aren't told apart.", "search": "The learned potential PET-MAD began 18 scans and 40 guesses with the bonds half made, and refined the lowest, which it also tried at 24 other places. Another learned potential climbed from 32 copies of the lowest tops. DFT tried 4 of the lowest paths, and a lower one may exist. Moves between sites and conformers are taken to be faster than the step. One calculator jumped between all these structures, which is the likely cause of any warning on its trajectory's energy.", "known_errors": ["Against 15 barriers of small molecules on Ru, Rh, Ir and NiAl, derived from measurements (three are those of functionals that match molecular beams, one of them RPBE), the mean absolute error was 0.41 eV (46% of the mean size) in rev-vdW-DF2, 0.50 (55%) in r²SCAN+rVV10, 0.35 (39%) in optB88-vdW and 0.16 (18%) in RPBE. On average rev-vdW-DF2 put the 7 from the gas 0.56 eV (77%) too low, the 5 splittings on the surface 0.29 eV (31%) too low and the 3 recombinations 0.28 eV (22%) too high. In rev-vdW-DF2, 29 differences between them of over 0.2 eV (0.87 on average) were 58% off, and 86% had the right sign. So rev-vdW-DF2 missed our pass mark (0.2 eV and 25%, with differences under 50% off and 85% right in sign). RPBE met it. Trends between faces are barely tested. No measured case had a halogen, a precursor or a large ligand, or was on Mo or a silicide.", "In all 26 whole reactions that were checked against tabulated enthalpies (of metal halides, carbonyls and RuO₄), all four methods put the way from the gaseous precursor to the film too far uphill, by a mean 1.6 to 1.9 eV a molecule (47% to 57% of the mean size). Their spread doesn't show this error, and how it's shared among the steps is unknown.", "A random 162 steps were searched again on PET-MAD alone, about three times as hard and from another seed. In rev-vdW-DF2 its top was over 0.1 eV lower (about 14% of a typical barrier) in 24, and that much higher in 11. Only 10 of the lower ones were converged saddles that lead to the products, and those were at most 0.5 eV lower.", "As a test of the program alone, VASP made r²SCAN+rVV10 single points on the same structures for 1099 steps of smaller fragments without spin. Its barriers differed from our DFT code's by a mean 0.004 eV (0.6% of their mean size), and by at most 0.03."], "outcome": "The top is a saddle that was converged on DFT's forces, with a negative curvature along its mode. DFT relaxations from its two sides gave the structures before and after it. Those could stop at 0.05 eV/Å, so either may be a shelf and no true minimum.", "top_above_the_reactants_eV": {"rev-vdW-DF2": 0.38, "r²SCAN+rVV10": 0.36, "optB88-vdW": 0.36, "RPBE": 0.4, "range": "0.04 eV, 11% of their mean size (0.02 eV without RPBE)"}, "reaction_energy_eV": {"rev-vdW-DF2": -0.51, "r²SCAN+rVV10": -0.56, "optB88-vdW": -0.42, "RPBE": -0.46, "range": "0.14 eV, 29% of their mean size (0.14 eV without RPBE)", "signs": "agree"}, "rates": {"about": "By transition-state theory, at kT/h over the highest in free energy of the top and the two sides, with no tunnelling, diffusion or count of equivalent paths. Where two fragments meet, a constant is per site, and is to be multiplied by both coverages. The adsorbate's atoms vibrate harmonically on a rigid slab, with imaginary modes and those under 50 cm⁻¹ raised to that, which understates the entropy of what is loosely bound.", "°C": [200, 300, 400], "forward": {"rev-vdW-DF2_zero_point_change_to_the_top_eV": -0.02, "rev-vdW-DF2_prefactor_over_the_top_at_300_°C_per_s": "2.9e+12", "log10_rate_constant_per_s": {"rev-vdW-DF2": [8.7, 9.4, 9.8], "r²SCAN+rVV10": [8.9, 9.5, 10.0], "optB88-vdW": [8.8, 9.5, 10.0], "RPBE": [8.4, 9.1, 9.6], "range": [0.5, 0.4, 0.4], "range_without_RPBE": [0.2, 0.1, 0.2]}}, "backward": {"rev-vdW-DF2_zero_point_change_to_the_top_eV": 0.0, "rev-vdW-DF2_prefactor_over_the_top_at_300_°C_per_s": "2.4e+12", "log10_rate_constant_per_s": {"rev-vdW-DF2": [2.9, 4.6, 5.7], "r²SCAN+rVV10": [2.6, 4.3, 5.5], "optB88-vdW": [4.0, 5.5, 6.5], "RPBE": [3.1, 4.8, 5.9], "range": [1.4, 1.2, 1.0], "range_without_RPBE": [1.4, 1.2, 1.0]}}}, "in_rev-vdW-DF2": {"apart": {"MoO2(C2H5)F*": "Mo to 4 Mo; C to 1 Mo; H to 1 Mo; O to 3 Mo (×2)", "MoO2F*": "Mo to 4 Mo; O to 3 Mo (×2)", "C2H5*": "C to 3 Mo; H to 1 Mo (×3); C to 1 Mo"}, "along_the_path": {"before": {"eV_against_the_top_on_the_structures_mesh": -0.05, "parting_Mo1–C2_Å": 2.43, "bonded": "Mo to 4 Mo; C to 1 Mo; O to 3 Mo; O to 2 Mo"}, "top": {"eV_against_the_top_on_the_structures_mesh": 0.0, "parting_Mo1–C2_Å": 2.72, "bonded": "Mo to 4 Mo; C to 1 Mo; O to 3 Mo; O to 2 Mo"}, "after": {"eV_against_the_top_on_the_structures_mesh": -0.68, "parting_Mo1–C2_Å": 3.88, "bonded": "Mo to 4 Mo; C to 3 Mo; H to 1 Mo (×3); C to 1 Mo; O to 3 Mo (×2)"}}, "at_the_top": {"bonds_to_the_slab_Å": {"Mo1–Mo(s)": [2.44, 2.65, 2.83, 3.2], "C2–Mo(s)": [2.25], "O10–Mo(s)": [2.1, 2.13, 2.18], "O11–Mo(s)": [2.08, 2.09]}, "own_bonds_Å": {"C2–C5": 1.53, "Mo1–F9": 1.9, "Mo1–O10": 2.25, "Mo1–O11": 1.98}, "bader_charge_e": -2.01, "bader_charges_e": {"Mo1": 1.25, "C2": -0.35, "C5": 0.01, "F9": -0.65, "O10": -1.09, "O11": -1.08}, "work_function_eV": {"clean": 4.84, "with_it": 4.77}, "d_band_centre_of_the_bonded_atoms_when_clean_eV": -0.21, "largest_move_of_a_slab_atom_Å": 0.22, "wavenumbers_cm-1": "114i 76 90 114 141 183 201 211 244 253 292 309 378 390 405 445 500 555 599 832 922 971 1118 1133 1321 1363 1387 1452 2581 2622 2643 2927 3036", "structure_Å": "Mo1 0.00 0.00 1.98; C2 2.55 -0.94 2.20; H3 3.59 -0.49 2.21; H4 2.08 -0.20 2.92; C5 2.58 -2.32 2.85; H6 3.19 -2.34 3.78; H7 3.10 -3.08 2.21; H8 1.58 -2.68 3.09; F9 -0.14 -1.17 3.48; O10 -2.17 0.05 1.40; O11 -0.39 1.90 1.63; Mo(s) -0.98 -0.92 -0.06; Mo(s) -1.91 1.86 0.21; Mo(s) 1.71 -0.78 0.11; Mo(s) 0.95 1.81 0.03; Mo(s) -3.70 -0.70 0.12"}}, "run_times": ["a search for a fragment's poses with the learned potential PET-MAD (75 atoms): 495 s on 16 vCPUs (AMD EPYC).", "a search for a step's saddles with the learned potential PET-MAD (75 atoms): 1,827 s on 16 vCPUs (Intel Xeon).", "rev-vdW-DF2 search for a saddle and its ends in our DFT code, with the learned potential PET-MAD choosing the steps, 2 runs (75 atoms): 765 to 1,285 s each on 16 vCPUs (AMD EPYC, Intel Xeon).", "rev-vdW-DF2 relaxation of a slab in our DFT code (64 atoms): 29 s on 16 vCPUs (AMD EPYC).", "rev-vdW-DF2 single point on a slab in our DFT code, with a search for lower electronic states, 3 runs (64 to 75 atoms): 20 to 594 s each on 16 vCPUs (AMD EPYC, Intel Xeon).", "r²SCAN+rVV10 single point on a slab in our DFT code, with a search for lower electronic states, 2 runs (64 to 75 atoms): 166 to 220 s each on 16 vCPUs (AMD EPYC).", "optB88-vdW single point on a slab in our DFT code, with a search for lower electronic states, 2 runs (64 to 75 atoms): 41 to 187 s each on 16 vCPUs (AMD EPYC, Intel Xeon).", "RPBE single point on a slab in our DFT code, with a search for lower electronic states, 2 runs (64 to 75 atoms): 45 to 108 s each on 16 vCPUs (AMD EPYC, Intel Xeon).", "searches for saddles and their ends with a learned potential, and not DFT (75 atoms): 37 s on one shared H100.", "rev-vdW-DF2 force constants of an adsorbate by finite differences in our DFT code, 2 runs (75 atoms): 1,401 to 1,610 s each on 16 vCPUs (Intel Xeon)."]}